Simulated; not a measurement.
{"formula": "Zn3O(SO4)2", "space_group": "P2_1/m", "property": "effective masses", "method": {"name": "r²SCAN without spin–orbit coupling or phonons, as the bare bands' conductivity masses, averaged over each edge's carriers at 300 K", "program": "The DFT code and BoltzTraP2 26.3.1", "known_error": "In our tests against HSE06 with spin–orbit coupling, r²SCAN's mean masses were 8% off for the electrons of 12 semiconductors and 13% off for the holes of nine, which were mostly too light."}, "notes": ["A carrier's mass is the harmonic mean over directions.", "The distance to the next band is the least at one k-point, among the states within 0.1 eV of the edge.", "The remaining notes are on the crystal's structure and ground state.", "The gap in r²SCAN is typically 20 to 30% too narrow, by our tests."], "structure": {"cell": {"a": 7.398, "b": 6.651, "c": 7.929, "beta": 117.79}, "sites": [["Zn", "2a", 0, 0, 0], ["Zn", "2e", 0.1668, 0.25, 0.7782], ["Zn", "2e", 0.3741, 0.25, 0.2573], ["S", "2e", 0.5559, 0.25, 0.7146], ["S", "2e", 0.8491, 0.25, 0.3003], ["O", "2e", 0.1301, 0.25, 0.0082], ["O", "2e", 0.3984, 0.25, 0.5139], ["O", "2e", 0.4536, 0.25, 0.8359], ["O", "2e", 0.6342, 0.25, 0.258], ["O", "2e", 0.9794, 0.25, 0.5061], ["O", "4f", 0.1092, 0.5698, 0.7874], ["O", "4f", 0.3106, 0.5703, 0.2422]], "relaxed_in": "r²SCAN", "starting_structure": "a measured one from the Crystallography Open Database"}, "values": {"electron_mass_mₑ": 0.46, "electron_masses_by_direction_mₑ": {"along b": 0.43, "at 10° from the normal to the ab plane": 0.48, "at 10° from a": 0.49}, "electron_density_of_states_mass_mₑ": 0.46, "effective_density_of_conduction_states_at_300_K_per_cm3": 7.8e+18, "conduction_bottom_at": "Γ", "distance_to_the_next_conduction_band_eV": 1.81, "hole_mass_mₑ": 2.7, "hole_masses_by_direction_mₑ": {"along b": 1.8, "at 13° from the normal to the ab plane": 2.7, "at 13° from a": 6.1}, "hole_density_of_states_mass_mₑ": 2.7, "effective_density_of_valence_states_at_300_K_per_cm3": 1.1e+20, "valence_top_at": "Γ", "distance_to_the_next_valence_band_eV": 0.32}, "ground_state": {"method": "r²SCAN", "program": "dft", "energy_above_hull_meV_per_atom": 6, "magnetic_order": "none"}, "run_times": {"this_property": ["r²SCAN single point with band energies, 5 runs (28 atoms, 36 k-points): from 19 s (bands at 124 k-points) to 44 s (bands at 320 k-points) on 16 vCPUs (AMD EPYC), summing to 2.4 min.", "BoltzTraP2, band interpolation and Boltzmann transport (28 atoms, 5 bands, 370 irreducible k-points): 6 s on 4 vCPUs (AMD EPYC).", "Together these used 39 vCPU-minutes."]}}